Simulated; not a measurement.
{"material": "amorphous Y₀.₇Si₀.₃O₁.₆₅ on Ga₂AsSb", "family": "amorphous insulators on silicon, germanium and other cubic channels", "design": {"channel": "Ga2AsSb", "host": "Y", "guest": "Si", "share": 0.3, "nitrogen": 0}, "what": "one cell of amorphous Y₀.₇Si₀.₃O₁.₆₅", "formula": "Y28O66Si12", "method": "Quenched from the melt with the learned potential PET-MAD, which also gave the vibrations, and relaxed with its cell in r²SCAN (our DFT code). The gap with vibrations is from one snapshot, so its difference from the gap at rest is noisy. A gap is at Γ. It passes over one filled level for every 20 anions, and up to as many empty ones that are spread over fewer than ten atoms. The optical permittivity is from r²SCAN in VASP.", "check_against_measurements": {"summary": "This method failed its check, against internal photoemission from one group on 12 channels and photoemission from seven groups on silicon. Between channels, a change in the insulator's conduction edge over the channel's valence edge was 0.68 eV off (root mean square), where 0.5 was allowed and predicting no change gives 0.70. A change of insulator was 0.69 eV off for electrons, against 0.64, and 0.87 for holes, against 0.92. Without silica, both were about twice as far off as predicting no change. Against internal photoemission, the conduction edges of insulators other than silica lay 0.5 eV too low on silicon, on average, and 0.5 eV too high on germanium. Barriers for holes were 0.7 eV too high on average, and Al₂O₃'s and HfO₂'s on silicon 0.9 to 2.3 eV too high. Nine of the alloy channels weren't compared, SiGe among them. The channel's gap, which the barrier for electrons subtracts, is unchecked, as are the density, the permittivity and the bonds.", "properties": {}}, "caveats": ["By our own rule, a cell is partly crystallised if its cations' strongest Bragg peak is over half a perfect crystal's. Glassy ones have 0.15 to 0.4 of it, and some lie between.", "The hybrid's gaps of these glasses can miss those of real films by about 2 eV either way. Silica's is 9.9 eV against a measured 8.9 (Afanas'ev and Stesmans, 2000)."], "quench_ps": 13.8, "partly_crystallised": false, "density_g_cm3": 4.32, "optical_permittivity_zz": 3.303, "gap_ev": {"r2scan": 4.631, "hse06": 5.645, "dielectric_dependent_pbe0": 6.87, "dielectric_dependent_pbe0_with_vibrations": 6.769}, "cations": {"Si": {"anions_around": 4.0, "median_bond_angstrom": 1.632}, "Y": {"anions_around": 6.714, "median_bond_angstrom": 2.325}}, "largest_force_left_ev_angstrom": 0.03, "structure_from_learned_potential": {"lattice_angstrom": [[11.46, 0.0, 0.0], [0.0, 11.46, 0.0], [0.0, 0.0, 11.46]], "sites_fractional": [["Si", 0.8062, 0.2184, 0.4771], ["O", 0.0734, 0.4575, 0.1537], ["O", 0.1637, 0.5961, 0.9956], ["Si", 0.9497, 0.3556, 0.9346], ["Y", 0.3292, 0.0092, 0.2968], ["O", 0.0717, 0.3854, 0.8655], ["O", 0.5226, 0.243, 0.1019], ["Y", 0.8086, 0.4834, 0.4727], ["O", 0.6414, 0.1506, 0.9423], ["O", 0.5184, 0.3287, 0.4815], ["O", 0.3158, 0.7092, 0.387], ["O", 0.9922, 0.6926, 0.1075], ["O", 0.7501, 0.7548, 0.0109], ["O", 0.8832, 0.1012, 0.4584], ["Y", 0.4029, 0.9621, 0.6433], ["Si", 0.9296, 0.9083, 0.7824], ["Y", 0.9987, 0.3618, 0.6813], ["O", 0.8951, 0.4637, 0.0073], ["Si", 0.6462, 0.7067, 0.9229], ["Y", 0.5674, 0.0484, 0.1246], ["O", 0.2756, 0.2106, 0.9472], ["Si", 0.5628, 0.2294, 0.574], ["Y", 0.8907, 0.6417, 0.9364], ["Y", 0.6319, 0.9825, 0.8284], ["O", 0.5932, 0.9368, 0.6351], ["O", 0.3426, 0.3517, 0.7302], ["O", 0.6018, 0.3787, 0.9482], ["Y", 0.5122, 0.5059, 0.5609], ["O", 0.6361, 0.7877, 0.8074], ["O", 0.0916, 0.6835, 0.6379], ["O", 0.2835, 0.2381, 0.3704], ["O", 0.3017, 0.4744, 0.4939], ["Y", 0.6993, 0.4276, 0.7814], ["Y", 0.4729, 0.5098, 0.0741], ["O", 0.1107, 0.2678, 0.5678], ["Y", 0.5149, 0.742, 0.3669], ["O", 0.5856, 0.4396, 0.2142], ["O", 0.8691, 0.6834, 0.5437], ["O", 0.9066, 0.8531, 0.2914], ["Y", 0.2962, 0.2653, 0.5637], ["Si", 0.092, 0.5945, 0.1178], ["O", 0.9923, 0.4988, 0.54], ["Si", 0.1446, 0.9559, 0.633], ["Y", 0.1893, 0.4096, 0.3241], ["Y", 0.8992, 0.3601, 0.1977], ["Y", 0.5895, 0.9991, 0.4368], ["O", 0.2381, 0.849, 0.6672], ["Y", 0.0739, 0.1422, 0.4212], ["O", 0.1663, 0.6229, 0.2415], ["O", 0.2318, 0.0662, 0.609], ["Y", 0.202, 0.3704, 0.0125], ["Y", 0.2704, 0.6574, 0.5639], ["Si", 0.6655, 0.5423, 0.2695], ["O", 0.3944, 0.66, 0.1816], ["Y", 0.4604, 0.2944, 0.2848], ["O", 0.0556, 0.976, 0.7462], ["O", 0.8447, 0.9913, 0.8613], ["O", 0.2528, 0.8318, 0.2019], ["O", 0.5632, 0.9142, 0.9906], ["O", 0.4428, 0.0545, 0.8093], ["O", 0.9822, 0.7924, 0.8499], ["O", 0.6222, 0.5608, 0.4047], ["O", 0.4581, 0.1358, 0.5677], ["O", 0.5043, 0.5063, 0.7543], ["O", 0.633, 0.6649, 0.2117], ["O", 0.1412, 0.0234, 0.2928], ["O", 0.2874, 0.5868, 0.7511], ["O", 0.6765, 0.1641, 0.5152], ["O", 0.9886, 0.2582, 0.0322], ["Y", 0.8736, 0.0942, 0.0199], ["O", 0.7918, 0.3054, 0.3675], ["O", 0.9276, 0.5587, 0.746], ["Y", 0.8904, 0.8789, 0.4766], ["Y", 0.2251, 0.032, 0.9721], ["O", 0.0668, 0.9382, 0.5177], ["O", 0.0464, 0.0018, 0.0443], ["O", 0.0377, 0.2962, 0.3159], ["O", 0.5517, 0.8875, 0.242], ["O", 0.7146, 0.5904, 0.8764], ["O", 0.8047, 0.5173, 0.2743], ["O", 0.7631, 0.2622, 0.0958], ["O", 0.2707, 0.8489, 0.9293], ["O", 0.4816, 0.6937, 0.5603], ["O", 0.6938, 0.5292, 0.6187], ["Si", 0.6422, 0.2684, 0.0266], ["Y", 0.7427, 0.8269, 0.1923], ["O", 0.3608, 0.4475, 0.9296], ["O", 0.5022, 0.1134, 0.3035], ["O", 0.4204, 0.9202, 0.446], ["O", 0.5877, 0.2766, 0.7031], ["Y", 0.1704, 0.7254, 0.8335], ["O", 0.7589, 0.0081, 0.1401], ["Y", 0.676, 0.7519, 0.6243], ["Si", 0.2812, 0.7039, 0.253], ["Y", 0.4147, 0.8228, 0.0537], ["Si", 0.3715, 0.4794, 0.7906], ["O", 0.3241, 0.4024, 0.1786], ["O", 0.5208, 0.6711, 0.9781], ["O", 0.3631, 0.0137, 0.1051], ["O", 0.8614, 0.3142, 0.8314], ["Si", 0.9697, 0.6163, 0.6217], ["O", 0.8497, 0.8754, 0.6701], ["O", 0.8385, 0.3101, 0.5823], ["Y", 0.4467, 0.2325, 0.8625], ["Y", 0.0595, 0.885, 0.1897], ["O", 0.6913, 0.8328, 0.4376]]}, "structure_after_r2scan": {"lattice_angstrom": [[11.266, 0.111, 0.118], [0.111, 11.593, -0.11], [0.118, -0.11, 11.43]], "sites_fractional": [["Si", 0.811, 0.2206, 0.482], ["O", 0.0709, 0.4813, 0.1783], ["O", 0.1094, 0.6171, 0.9926], ["Si", 0.9523, 0.3553, 0.9368], ["Y", 0.3397, 0.0198, 0.3004], ["O", 0.0762, 0.3878, 0.8685], ["O", 0.5249, 0.2386, 0.1037], ["Y", 0.8105, 0.4818, 0.4722], ["O", 0.6421, 0.149, 0.9365], ["O", 0.5187, 0.3262, 0.4889], ["O", 0.3099, 0.6793, 0.3772], ["O", 0.9318, 0.683, 0.1221], ["O", 0.7465, 0.7545, 0.9947], ["O", 0.8931, 0.1056, 0.4646], ["Y", 0.4024, 0.9644, 0.6448], ["Si", 0.9263, 0.9035, 0.7775], ["Y", 0.0044, 0.3693, 0.6841], ["O", 0.8932, 0.4607, 0.0136], ["Si", 0.6441, 0.7019, 0.9113], ["Y", 0.581, 0.044, 0.1246], ["O", 0.2792, 0.2184, 0.9651], ["Si", 0.564, 0.2265, 0.5776], ["Y", 0.8929, 0.6349, 0.9304], ["Y", 0.638, 0.978, 0.8259], ["O", 0.5941, 0.9383, 0.6345], ["O", 0.3313, 0.3485, 0.7423], ["O", 0.6033, 0.3752, 0.9511], ["Y", 0.5081, 0.5069, 0.5606], ["O", 0.6261, 0.7828, 0.799], ["O", 0.0889, 0.692, 0.6291], ["O", 0.29, 0.2361, 0.3746], ["O", 0.3059, 0.47, 0.5056], ["Y", 0.6965, 0.4203, 0.7771], ["Y", 0.4757, 0.5113, 0.0722], ["O", 0.1164, 0.2785, 0.5624], ["Y", 0.5141, 0.7475, 0.3656], ["O", 0.585, 0.4383, 0.2153], ["O", 0.8676, 0.6766, 0.5373], ["O", 0.9171, 0.8628, 0.2899], ["Y", 0.3027, 0.2688, 0.568], ["Si", 0.0555, 0.6116, 0.1266], ["O", 0.0038, 0.4987, 0.5282], ["Si", 0.144, 0.9495, 0.624], ["Y", 0.1872, 0.4065, 0.343], ["Y", 0.9011, 0.3568, 0.2], ["Y", 0.5983, 0.9977, 0.4391], ["O", 0.2419, 0.8496, 0.6665], ["Y", 0.0817, 0.1437, 0.4261], ["O", 0.1333, 0.6884, 0.2215], ["O", 0.2247, 0.0625, 0.5971], ["Y", 0.1968, 0.3719, 0.03], ["Y", 0.2719, 0.6611, 0.5647], ["Si", 0.6636, 0.541, 0.2696], ["O", 0.3688, 0.6526, 0.1573], ["Y", 0.465, 0.2942, 0.2852], ["O", 0.0493, 0.9709, 0.7348], ["O", 0.8441, 0.9914, 0.8587], ["O", 0.2808, 0.8458, 0.2253], ["O", 0.5632, 0.9184, 0.9837], ["O", 0.4211, 0.0561, 0.8167], ["O", 0.978, 0.7919, 0.8476], ["O", 0.6181, 0.564, 0.4049], ["O", 0.4598, 0.1333, 0.5692], ["O", 0.497, 0.4974, 0.7556], ["O", 0.63, 0.6596, 0.2068], ["O", 0.1489, 0.0352, 0.2889], ["O", 0.2793, 0.5859, 0.7519], ["O", 0.682, 0.1623, 0.5192], ["O", 0.9979, 0.2624, 0.0347], ["Y", 0.8867, 0.0896, 0.0178], ["O", 0.7935, 0.3029, 0.3709], ["O", 0.9347, 0.5568, 0.7357], ["Y", 0.8956, 0.8679, 0.4735], ["Y", 0.2461, 0.0359, 0.9692], ["O", 0.0742, 0.9228, 0.5061], ["O", 0.0603, 0.0033, 0.0413], ["O", 0.0427, 0.2925, 0.3135], ["O", 0.5589, 0.8826, 0.234], ["O", 0.7155, 0.5853, 0.8651], ["O", 0.8043, 0.513, 0.2773], ["O", 0.7666, 0.253, 0.0951], ["O", 0.2716, 0.8441, 0.9423], ["O", 0.4762, 0.6958, 0.5602], ["O", 0.6909, 0.5265, 0.6178], ["Si", 0.6449, 0.2635, 0.0253], ["Y", 0.7632, 0.8109, 0.1803], ["O", 0.3476, 0.4592, 0.9375], ["O", 0.5167, 0.1135, 0.3068], ["O", 0.4271, 0.9178, 0.4444], ["O", 0.585, 0.2697, 0.7088], ["Y", 0.169, 0.7307, 0.8401], ["O", 0.7734, 0.9938, 0.1292], ["Y", 0.6746, 0.7466, 0.6184], ["Si", 0.2729, 0.7093, 0.2474], ["Y", 0.4227, 0.8237, 0.061], ["Si", 0.3607, 0.4777, 0.7956], ["O", 0.3204, 0.4012, 0.1905], ["O", 0.5205, 0.669, 0.975], ["O", 0.3718, 0.0178, 0.1082], ["O", 0.8656, 0.3142, 0.8328], ["Si", 0.9746, 0.6148, 0.6118], ["O", 0.8435, 0.8689, 0.6686], ["O", 0.8401, 0.3151, 0.5863], ["Y", 0.4455, 0.233, 0.8683], ["Y", 0.0771, 0.8969, 0.194], ["O", 0.6926, 0.8273, 0.4355]]}, "run_times": ["r²SCAN and HSE06 on the channel's crystal in our DFT code (8 atoms): 91 s on 16 vCPUs (AMD EPYC).", "melt, quench and vibrations of the glass with PET-MAD, 6 runs (106 atoms): 1,943 to 2,225 s each on 4 vCPUs (AMD EPYC).", "r²SCAN relaxation of the glass in our DFT code, 6 runs (106 atoms): 108 to 1,017 s each on 16 vCPUs (AMD EPYC, Intel Xeon).", "levels of the glass in our DFT code, once with HSE06 and twice with dielectric-dependent PBE0, 6 runs (106 atoms): 289 to 596 s each on 16 vCPUs (AMD EPYC, Intel Xeon).", "melt and quench of the insulator on the channel with PET-MAD, 10 runs (243 atoms): 502 to 1,318 s each on 16 vCPUs (AMD EPYC, Intel Xeon).", "r²SCAN relaxation of the stack in our DFT code, 10 runs (243 atoms): 240 to 669 s each on 16 vCPUs (AMD EPYC, Intel Xeon)."]}